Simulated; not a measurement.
{"formula": "ZrCo4In", "space_group": "F-43m", "property": "magnetocrystalline anisotropy and orbital moments", "method": {"name": "r²SCAN with spin–orbit coupling, by second variation with a local stand-in for r²SCAN's exchange–correlation kernel in the spins' response", "program": "dft", "known_error": "We haven't tested its orbital moments against measurements."}, "notes": ["Orbital moments are means over a site's atoms, within atomic spheres, in second variation, and positive where parallel to the atom's spin.", "The finest k-mesh has 432 points, with 58 empty bands and a smearing of 0.1 eV.", "The remaining notes are on the crystal's structure and ground state.", "r²SCAN puts the magnetic metals Cr, Fe and Co too low in energy beside many of their compounds, so one that has been made can seem unstable, most of all where that element is among its competing phases.", "r²SCAN can give a metal moments that are too large, or that the real one lacks, and can choose the wrong order."], "values": {"anisotropy_constant_MJ_per_m3": null, "spin_magnetisation_T": 0.91, "orbital_moments_μB": {"spins along a": {"Zr": -0.014, "Co": 0.089, "In": -0.002}}}, "structure": {"cell": {"a": 6.949}, "sites": [["Zr", "4a", 0, 0, 0], ["Co", "16e", 0.6262, 0.6262, 0.6262], ["In", "4c", 0.25, 0.25, 0.25]], "relaxed_in": "r²SCAN", "starting_structure": "a calculated one from the Alexandria database"}, "ground_state": {"method": "r²SCAN", "program": "dft", "energy_above_hull_meV_per_atom": 37, "magnetic_order": "ferromagnetic"}, "notes_on_the_results": {"notes": ["Spin–orbit coupling is added to the collinear state by second variation. In r²SCAN the spin moments within atomic spheres are Zr −0.35, Co 1.86 μB.", "The crystal and its order are cubic, so to second order in the coupling no direction is favoured. The fourth-order constant that is left isn't calculated. In a metal it is usually some hundredths of a MJ/m³, but can be much more where an atom has a large orbital moment."]}, "run_times": {"this_property": ["r²SCAN single point with force-theorem magnetic anisotropy (6 atoms, 432 k-points, spin-polarised): 41 s on 4 vCPUs (AMD EPYC)."]}}